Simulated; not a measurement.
{"formula": "Fe2GaO4", "space_group": "C2/c", "property": "effective masses", "method": {"name": "r²SCAN+U without spin–orbit coupling or phonons, as the bare bands' conductivity masses, averaged over each edge's carriers at 300 K", "program": "The DFT code and BoltzTraP2 26.3.1"}, "notes": ["A carrier's mass is the harmonic mean over directions.", "The distance to the next band is the least at one k-point, among the states within 0.1 eV of the edge.", "The moments are held in their order, which a real crystal may have lost at 300 K. Another order, even of nearly the same energy, can halve or double a heavy mass.", "Values are capped at 50 mₑ. A heavier mass is only rough, and the interpolation's noise can make it far too light.", "These masses can depend strongly on the U, and with the same U two codes differed by a quarter in one of our tests. Real carriers in such a crystal may hop as small polarons, which are left out.", "The remaining notes are on the crystal's structure and ground state.", "In our tests on oxides, the gap in r²SCAN with a U missed measured ones by 0.5 eV on average, and was about as often too wide as too narrow.", "r²SCAN+U can choose the wrong magnetic order, or give one to a crystal that really has none.", "With a U, an order of the d orbitals can distort a crystal far more than it really does."], "caution": "Some of these results are doubtful; see the notes after them.", "values": {"electron_mass_mₑ": 10, "electron_masses_by_direction_mₑ": {"along b": 6.8, "normal to the ab plane": 7.7, "along a": "over 50"}, "electron_density_of_states_mass_mₑ": 10, "effective_density_of_conduction_states_at_300_K_per_cm3": 8.3e+20, "distance_to_the_next_conduction_band_of_its_spin_eV": 0.12, "hole_mass_mₑ": 7.7, "hole_masses_by_direction_mₑ": {"along b": 4.9, "normal to the ab plane": 5.6, "along a": "over 50"}, "hole_density_of_states_mass_mₑ": 9.2, "effective_density_of_valence_states_at_300_K_per_cm3": 7e+20, "distance_to_the_next_valence_band_of_its_spin_eV": 0.04}, "structure": {"cell": {"a": 8.363, "b": 8.454, "c": 5.87, "beta": 134.17}, "sites": [["Fe", "4a", 0, 0, 0], ["Fe", "4c", 0.25, 0.25, 0], ["Ga", "4e", 0, 0.3821, 0.25], ["O", "8f", 0.0007, 0.2532, 0.5115], ["O", "8f", 0.2478, 0.0099, 0.0019]], "relaxed_in": "r²SCAN+U (U = 2.5 eV on Fe)", "starting_structure": "a calculated one from the Open Quantum Materials Database"}, "ground_state": {"method": "r²SCAN+U", "program": "dft", "energy_above_hull_meV_per_atom": 15, "magnetic_order": "antiferromagnetic"}, "notes_on_the_results": {"notes": ["Electrons: 6.81 mₑ along b, 7.69 normal to the ab plane and 93 along a, with a harmonic mean of 10.4. Their density-of-states mass, with all bands and valleys, is 10.3 mₑ. At the edge's own wavevector, the next band of its spin lies 0.22 eV higher. Among the states within 0.1 eV of the edge, that vertical distance falls to about 0.12 eV.", "Holes: 4.91 mₑ along b, 5.56 normal to the ab plane and 200 along a, with a harmonic mean of 7.72. Their density-of-states mass, with all bands and valleys, is 9.23 mₑ. At the edge's own wavevector, the next band of its spin lies 0.05 eV lower. Among the states within 0.1 eV of the edge, that vertical distance falls to about 0.04 eV.", "The magnetic cell is twice as large as the crystal's primitive cell. That folds the bands, so the next band can be the same one, brought from another wavevector.", "The remaining notes are on the crystal's structure and ground state.", "The crystal's structure is within 0.1 Å of space group Imma.", "The crystal's relaxation began in space group Fd-3m with 14 atoms in the primitive cell, and didn't keep that symmetry."], "on_the_method": {"known_error": "We have no test on magnets or on bands as narrow as its electrons' and holes', whose masses depend strongly on the functional and the U, and whose real carriers often hop as small polarons."}}, "run_times": {"this_property": ["r²SCAN+U single point with band energies, 6 runs (28 atoms, 192 k-points, spin-polarised): from 41 s (bands at 1 k-point) to 4.3 min (bands at 320 k-points) on 16 vCPUs (AMD EPYC), summing to 13 min.", "BoltzTraP2, band interpolation and Boltzmann transport (28 atoms, 12 bands, 370 irreducible k-points): 7 s on 4 vCPUs (AMD EPYC).", "Together these used 3.5 vCPU-hours."]}}